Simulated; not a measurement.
{"formula": "Hf2ZrCo2Pd2As4", "space_group": "Pm", "property": "Bader charges", "method": {"name": "r²SCAN, with Bader's analysis of the density", "program": "our DFT code", "known_error": "In our tests on over 100 crystals, our DFT code's and VASP's mean charges of an element differed by 0.01 e in the median, and by about 0.3 e at most, in perchlorates, where our DFT code's match a calculation with all the electrons."}, "notes": ["Sites are numbered by element in the order of the structure's list, and are given only where an element's atoms differ by 0.05 e or more.", "A Bader charge is not an oxidation state: in a salt it's usually smaller, and in an alloy it also counts how the atoms share the space.", "Our own script averages the atoms' charges, and gives any maximum of the density on a bond between two like atoms of a non-metal or metalloid to those atoms.", "Electrons between the atoms, as in an electride, count as an atom's unless the density has a maximum there.", "The values leave out spin–orbit coupling.", "The remaining notes are on the crystal's structure and ground state.", "r²SCAN puts the magnetic metals Cr, Fe and Co too low in energy beside many of their compounds, so one that has been made can seem unstable, most of all where that element is among its competing phases.", "r²SCAN can give a metal moments that are too large, or that the real one lacks, and can choose the wrong order."], "caution": "The crystal's structure or ground state is in some doubt; see the notes after the results.", "structure": {"cell": {"a": 6.495, "b": 3.898, "c": 7.332, "beta": 92.15}, "sites": [["Hf", "1a", 0, 0, 0], ["Hf", "1b", 0.4549, 0.5, 0.5256], ["Zr", "1a", 0.5106, 0, 0.1389], ["Co", "1a", 0.6081, 0, 0.7755], ["Co", "1b", 0.3486, 0.5, 0.8839], ["Pd", "1a", 0.1268, 0, 0.3935], ["Pd", "1b", 0.8242, 0.5, 0.2641], ["As", "1a", 0.2426, 0, 0.7198], ["As", "1a", 0.7379, 0, 0.4775], ["As", "1b", 0.2262, 0.5, 0.188], ["As", "1b", 0.7183, 0.5, 0.9156]], "relaxed_in": "r²SCAN", "starting_structure": "a calculated one from the Open Quantum Materials Database"}, "values": {"mean_charges_e": {"Hf": 1.71, "Zr": 1.62, "Co": -0.19, "Pd": -0.51, "As": -0.91}, "charges_of_unlike_sites_e": {"Pd1": -0.43, "Pd2": -0.58, "As1": -0.8, "As2": -0.82, "As3": -1.14, "As4": -0.9}, "mean_basin_volumes_Å3": {"Hf": 13.8, "Zr": 13.5, "Co": 12.6, "Pd": 18.5, "As": 20.5}}, "ground_state": {"method": "r²SCAN", "program": "our DFT code", "energy_above_hull_meV_per_atom": 44, "magnetic_order": "antiferromagnetic", "kind_of_order_is_decided_in_this_method": false}, "notes_on_the_results": {"notes": ["The remaining notes are on the crystal's structure and ground state.", "The magnetic order is undecided, since the lowest states are too close to rank with confidence."]}, "run_times": {"this_property": ["Our DFT code, r²SCAN single point with Bader charges (22 atoms, 252 k-points, spin-polarised): 2.5 min on 16 vCPUs (AMD EPYC)."]}}